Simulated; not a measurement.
{"formula": "Sr5As2P6", "space_group": "C2/m", "property": "Seebeck coefficient against doping and temperature", "of": {"carriers": "electrons"}, "method": {"name": "Boltzmann equation at a constant relaxation time, on HSE06's bands with spin–orbit coupling, as our own script fitted them to its levels and r²SCAN's", "program": "The DFT code and BoltzTraP2 26.3.1", "known_error": "In our only tests with gaps over 1 eV in r²SCAN, on three oxides and TiCoSb, whose gaps reach 2.2 eV, it fell short of all 14 measured coefficients, typically by a third."}, "notes": ["BoltzTraP2 interpolated the bands from 348 k-points that symmetry leaves distinct, and misses further points near the edges by about 5 meV.", "Each mass is that of one parabolic band with as many electrons and the same conductivity or Seebeck coefficient.", "The values without an axis are for grains of all orientations side by side. In so low a symmetry the axes are the conductivity's principal ones, which are found anew at each doping and temperature.", "While one sign of carrier conducts, the coefficient depends on how the relaxation time changes with energy, and not on its length. The second set of values has scattering in proportion to the density of states, which in doped crystals missed measurements by more, nearly always falling short, and sometimes had the wrong sign.", "The highest power factor is sought among the dopings of 10¹⁷ to 10²¹ per cm³ that give the coefficient the carriers' own sign, and leave the Fermi level within 0.5 eV of the gap.", "Doping only moves the Fermi level in the static crystal's bands, which is crude at 10²¹ per cm³. Phonon drag and polarons are left out, and whether the crystal can be so doped or so heated isn't calculated.", "The remaining notes are on the crystal's structure and ground state.", "The gap in r²SCAN+rVV10 is typically 20 to 30% too narrow, by our tests."], "caution": "Some of these results are doubtful; see the notes after them.", "structure": {"cell": {"a": 7.299, "b": 12.474, "c": 7.862, "beta": 107.91}, "sites": [["Sr", "2a", 0, 0, 0], ["Sr", "4g", 0, 0.3209, 0], ["Sr", "4h", 0, 0.1686, 0.5], ["As", "4i", 0.2811, 0, 0.7417], ["P", "4i", 0.4426, 0, 0.3401], ["P", "8j", 0.225, 0.3533, 0.7351]], "relaxed_in": "r²SCAN+rVV10", "starting_structure": "a calculated one, made by putting other elements into a structure from the Materials Project or the Crystallography Open Database and relaxing it with the learned potential PET-OMat"}, "values": {"net_doping_per_cm3": [1e+18, 1e+19, 1e+20, 1e+21], "seebeck_coefficient_microvolt_per_K": {"300 K": [-449, -270, -161, -50], "600 K": [-624, -429, -249, -87], "900 K": [-689, -491, -298, -117]}, "seebeck_coefficient_with_scattering_by_density_of_states_microvolt_per_K": {"300 K": [-339, -153, -23, -18], "600 K": [-474, -279, -111, -34], "900 K": [-563, -366, -181, -58]}, "seebeck_coefficient_by_axis_microvolt_per_K": {"best conducting": {"300 K": [-442, -260, -150, -49], "600 K": [-614, -418, -241, -88], "900 K": [-682, -485, -292, -115]}, "second": {"300 K": [-474, -298, -186, -50], "600 K": [-646, -449, -263, -83], "900 K": [-696, -498, -302, -111]}, "third": {"300 K": [-435, -254, -147, -51], "600 K": [-612, -417, -241, -97], "900 K": [-691, -494, -303, -135]}}, "conductivity_over_relaxation_time_1e18_per_ohm_m_s": {"300 K": [0.06, 0.58, 5.2, 39], "600 K": [0.047, 0.47, 4.4, 33], "900 K": [0.037, 0.37, 3.6, 28]}, "conductivity_over_relaxation_time_by_axis_1e18_per_ohm_m_s": {"best conducting": {"300 K": [0.096, 0.93, 7.7, 52], "600 K": [0.069, 0.68, 6.3, 45], "900 K": [0.053, 0.53, 5.0, 39]}, "second": {"300 K": [0.049, 0.49, 5.2, 47], "600 K": [0.048, 0.48, 4.8, 39], "900 K": [0.041, 0.41, 4.0, 32]}, "third": {"300 K": [0.035, 0.33, 2.7, 17], "600 K": [0.024, 0.24, 2.2, 15], "900 K": [0.019, 0.19, 1.8, 14]}}, "undoped_seebeck_coefficient_microvolt_per_K": {"900 K": -429}, "undoped_seebeck_coefficient_with_scattering_by_density_of_states_microvolt_per_K": {"900 K": -653}, "undoped_seebeck_coefficient_by_axis_microvolt_per_K": {"best conducting": {"900 K": -485}, "second": {"900 K": -545}, "third": {"900 K": -147}}, "undoped_conductivity_over_relaxation_time_1e18_per_ohm_m_s": {"900 K": 0.00026}, "undoped_conductivity_over_relaxation_time_by_axis_1e18_per_ohm_m_s": {"best conducting": {"900 K": 0.00033}, "second": {"900 K": 0.00026}, "third": {"900 K": 0.00017}}, "undoped_carriers_of_each_sign_per_cm3": {"900 K": 4700000000000000.0}, "fermi_level_above_the_conduction_band_bottom_eV": {"300 K": [-0.06, 0.01, 0.1, 0.24], "600 K": [-0.21, -0.09, 0.04, 0.22], "900 K": [-0.4, -0.22, -0.03, 0.2]}, "conductivity_mass_in_electron_masses": {"300 K": [0.47, 0.48, 0.54, 0.73], "600 K": [0.6, 0.6, 0.64, 0.85], "900 K": [0.75, 0.76, 0.78, 1.0]}, "seebeck_mass_in_electron_masses": {"300 K": [0.71, 0.8, 1.5, 1.7], "600 K": [1.4, 1.4, 1.6, 1.5], "900 K": [1.5, 1.5, 1.5, 1.5]}, "highest_power_factor_over_relaxation_time_1e10_W_per_m_K2_s": {"300 K": 18, "600 K": 36, "900 K": 46}, "doping_at_that_power_factor_per_cm3": {"300 K": 3e+20, "600 K": 4e+20, "900 K": 5e+20}, "seebeck_coefficient_at_that_power_factor_microvolt_per_K": {"300 K": -112, "600 K": -159, "900 K": -176}, "gap_of_these_bands_eV": 1.7}, "ground_state": {"method": "r²SCAN+rVV10", "program": "dft", "energy_above_hull_meV_per_atom": 12, "magnetic_order": "none"}, "notes_on_the_results": {"notes": ["The bands are r²SCAN's, corrected by a fit to HSE06's own levels at 38 k-points. Near the edges the fit misses a point that is left out of it by about 5 meV, on average.", "The bands have a gap of 1.70 eV, against a gap of 1.31 eV in r²SCAN with spin–orbit coupling.", "Within 0.3 eV of their bottom, the conduction bands have minima at the zone-boundary point k = (0, 0, 0.5) (one valley), at a point near k = (0.3, 1, −0.4) (2 valleys, 0.10 eV higher) and at a point near k = (0.55, 0.02, 0.04) (2 valleys, 0.10 eV higher). Here k is in the reciprocal axes of the conventional cell. Valleys with a barrier of under 15 meV between them count as one.", "The undoped values hang on the gap, and the coefficient above all on the assumption that electrons and holes have the same relaxation time. At 900 K they hold only for a perfect crystal, since a real one's defects can outnumber so few carriers. At 900 K the coefficient can be tens of μV/K off, since the sums count no state over 18 kT from the Fermi level. At 300 and 600 K the gap is too wide for the sums to give them."]}, "run_times": {"this_property": ["r²SCAN single point, 2 runs (13 atoms): 9 s (30 k-points) and 21 s (5×5×5 k-mesh) on 4 vCPUs (AMD EPYC).", "r²SCAN single point with band energies (13 atoms, 30 k-points, bands at 70 k-points): 11 s on 16 vCPUs (AMD EPYC).", "r²SCAN single point with band energies, 2 runs (13 atoms, 30 k-points): 14 s (bands at 11 k-points) and 15 s (bands at 27 k-points) on 4 vCPUs (AMD EPYC).", "r²SCAN+SOC single point with band energies, 7 runs (13 atoms, 30 k-points): from 12 s (bands at 8 k-points) to 45 s (bands at 111 k-points) on 16 vCPUs, summing to 3.2 min.", "Gaussian-process model of a hybrid's correction to the bands, 3 runs: 1 to 2 s each on 4 vCPUs (AMD EPYC), summing to 4 s.", "HSE06+SOC single point with band energies, 2 runs (13 atoms, 18 k-points, light settings): 71 s (bands at 12 k-points) and 3.0 min (bands at 18 k-points) on 16 vCPUs (AMD EPYC).", "BoltzTraP2, band interpolation and Boltzmann transport (13 atoms, 13 bands, 348 irreducible k-points): 6 s on 4 vCPUs (AMD EPYC).", "BoltzTraP2, band interpolation and search for valleys (13 atoms, 13 bands, 348 irreducible k-points): 4 s on 4 vCPUs (AMD EPYC).", "Together these used 2.1 vCPU-hours."]}}